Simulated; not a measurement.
{"series": "The resistance of the Σ5 (110)/(7-10)[001] asymmetric tilt boundary in cubic conductors", "what_changes": "the conductor, and with it any crystal structure and the boundary's lowest form, such as which element lies on its plane", "about": "These values are gathered from the members' own records, and the series may have further members that aren't given here. A pair of members is compared in the methods that have both. The methods disagree on it if two put it in opposite orders, each by more than any stated margin, and it's otherwise too close to tell if one is within that margin. Signs are counted likewise. A percentage is null where the mean size is within the margin. Agreement between methods doesn't show that they're right.", "quantities": [{"quantity": "the specific resistance at 300 K, in fΩ m²", "methods_and_checks": [{"for": ["Cu (fcc)", "Al (fcc)", "Mo (bcc)", "Nb (bcc)", "Rh (fcc)"], "about": "Landauer transmission from plane-wave DFT, in r²SCAN, PBEsol and LAK (the meta-GGA of Lebeda, Aschebrock and Kümmel), across one flat, ordered boundary that r²SCAN relaxed from potentials' proposals. The resistance leaves out the perfect crystals' ballistic one. This method missed its lab check. As a share of what measured polycrystals show for each boundary crossed, which is itself uncertain by up to twofold, the median resistance of clean coincidence boundaries was about 90% in Al, 20% in Cu and 20% in Ni. Against less certain measurements it was about 50% in Au and 80% in Mo. Aluminium's coherent twin resisted 9 times as much as in its one measurement, in each of two programs. Earlier studies by this method missed too, as real boundaries in bulk metals resisted more than the calculated ones."}, {"for": ["Ir (fcc)", "Ta (bcc)", "W (bcc)"], "about": "Landauer transmission from plane-wave DFT, in r²SCAN, PBEsol, LAK (the meta-GGA of Lebeda, Aschebrock and Kümmel) and PBEsol+SOC (with spin–orbit coupling), across one flat, ordered boundary that r²SCAN relaxed from potentials' proposals. The resistance leaves out the perfect crystals' ballistic one. This method missed its lab check. As a share of what measured polycrystals show for each boundary crossed, which is itself uncertain by up to twofold, the median resistance of clean coincidence boundaries was about 90% in Al, 20% in Cu and 20% in Ni. Against less certain measurements it was about 50% in Au and 80% in Mo. Aluminium's coherent twin resisted 9 times as much as in its one measurement, in each of two programs. Earlier studies by this method missed too, as real boundaries in bulk metals resisted more than the calculated ones."}, {"for": ["TiN (rock salt)"], "about": "Landauer transmission from plane-wave DFT, in r²SCAN, PBEsol and LAK (the meta-GGA of Lebeda, Aschebrock and Kümmel), across one flat, ordered boundary that r²SCAN relaxed from potentials' proposals. The resistance leaves out the perfect crystals' ballistic one. We found no usable measurement of the resistance of a boundary or fault in such a compound. On elemental metals' clean boundaries this method missed its lab check, as in earlier studies, since real polycrystals resisted up to several times as much."}, {"for": ["V (bcc)"], "about": "The resistance leaves out the perfect crystals' ballistic one. This method missed its lab check. As a share of what measured polycrystals show for each boundary crossed, which is itself uncertain by up to twofold, the median resistance of clean coincidence boundaries was about 90% in Al, 20% in Cu and 20% in Ni. Against less certain measurements it was about 50% in Au and 80% in Mo. Aluminium's coherent twin resisted 9 times as much as in its one measurement, in each of two programs. Earlier studies by this method missed too, as real boundaries in bulk metals resisted more than the calculated ones."}], "members": [{"member": "Cu (fcc)", "r²SCAN": 0.21, "PBEsol": 0.209, "LAK": 0.215}, {"member": "Al (fcc)", "r²SCAN": 0.446, "PBEsol": 0.396, "LAK": 0.459}, {"member": "Ir (fcc)", "note": "In PBEsol+SOC: the program didn't reach its target for the k-points. In the transmission's longer slab r²SCAN leaves a force of 0.12 eV/Å on a relaxed atom.", "r²SCAN": 0.683, "PBEsol": 0.674, "LAK": 0.717, "PBEsol+SOC": 0.71}, {"member": "Mo (bcc)", "r²SCAN": 1.06, "PBEsol": 1.01, "LAK": 1.12}, {"member": "Nb (bcc)", "note": "The bicrystal in which it was searched was distorted even in its grains' middles, so thicker grains may have another form.", "r²SCAN": 0.637, "PBEsol": 0.612, "LAK": 0.667}, {"member": "Rh (fcc)", "note": "In the transmission's longer slab r²SCAN leaves a force of 0.13 eV/Å on a relaxed atom.", "r²SCAN": 0.463, "PBEsol": 0.476, "LAK": 0.448}, {"member": "Ta (bcc)", "note": "The bicrystal in which it was searched was distorted even in its grains' middles, so thicker grains may have another form.", "r²SCAN": 0.831, "PBEsol": 0.767, "LAK": 0.913, "PBEsol+SOC": 0.778}, {"member": "TiN (rock salt)", "note": "In the transmission's longer slab r²SCAN leaves a force of 0.22 eV/Å on a relaxed atom.", "r²SCAN": 1.91, "PBEsol": 1.82, "LAK": 1.95}, {"member": "V (bcc)"}, {"member": "W (bcc)", "r²SCAN": 1.7, "PBEsol": 1.54, "LAK": 1.94, "PBEsol+SOC": 1.74}]}]}